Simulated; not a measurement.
{"material": "amorphous SiO₂/largely crystalline HfO₂ with an oxide layer of 75% Li and 25% Pr", "family": "dipole layers between amorphous silica and largely crystalline hafnia", "design": {"dopant": "Pr", "codopant": "Li", "share": 75}, "added_cations_1e14_per_cm2": {"Li": 5.44, "Pr": 1.81}, "method": "Learned potentials made this structure. NEP89 quenched the two films, and PET-MAD relaxed them, and then, with every mass set to 25 u, melted the middle of the stack at 5000 K, held it at 3200 K for 4.5 ps, cooled it to 1400 K in 9 ps and then to 100 K, and relaxed it. r²SCAN in our DFT code at 500 eV (PAW, Γ point, dipole correction) then relaxed it for up to 12 steps, towards 0.12 eV/Å. Atoms tagged 0 stayed where the potentials put them, and those tagged 2 moved as one body. The undoped stacks' and crystalline oxides' values were calculated beforehand in our DFT code, with the same PAW files. A threshold shift is the vacuum step of a blank, which is the same stack with a layer of HfO₂, less this stack's. The learned potential is poor for open 4f shells, so it melted La in place of Pr, and only the DFT relaxation tells the two apart. There Pr is trivalent, with its 4f electrons held in the core, so their levels are left out of the gap.", "check_against_measurements": "This method missed its check: for six elements, differences between mean shifts were 0.32 V off, where 0.25 was allowed and predicting no change gives 0.44. That supports a large change's direction, and not its size. The other quantities are unchecked. No measured shift was compared for Li. No measured shift was compared for Pr.", "limits": "There is no silicon channel, gate metal or fixed charge, and the layer was put at the interface by hand. The potentials have no explicit long-range electrostatics. PET-MAD's energies favour large dipoles more than r²SCAN's do, so it probably exaggerates differences between layers. The slab's free faces can set its gap. The melt's height is fixed by an assumed volume for each oxide, which the added thickness mostly repeats.", "note": "This is one small glass. Its step scatters from glass to glass by 0.6 to 1.2 V, depending on the layer, so only the mean of many is a prediction. A state's shares are as our DFT code divides it among the atoms, and another division would give other shares.", "caution": "Some of these results are doubtful; see the notes after them.", "zero_of_the_shifts": "The blank only adds HfO₂ to HfO₂, which should shift nothing, yet its vacuum step lies 0.26 ± 0.05 V from that of the stack with no layer, for an unknown cause. So the zero of these shifts is unsure by about that much, and those from the blank were mostly more negative than the measured ones.", "threshold_shift_of_all_cells_V": {"mean": -0.906, "standard_error": 0.068, "cells": 128, "mean_from_the_stack_with_no_layer": -0.641}, "r2SCAN": {"vacuum_step_hafnia_less_silica_eV": -0.857, "slab_gap_eV": 3.936, "highest_filled_state_shares": {"O": 0.93, "Si": 0.05, "Hf": 0.0, "Li": 0.02, "Pr": 0.0}, "lowest_empty_state_shares": {"O": 0.39, "Si": 0.01, "Hf": 0.61, "Li": 0.0, "Pr": 0.0}, "threshold_shift_V": -0.059, "largest_force_left_eV_per_angstrom": 0.066, "dopants": {"Li": {"effective_coordination_number": 3.03, "oxygen_bond_angstrom": 1.943, "share_of_its_oxygens_on_Si": 0.5, "share_of_its_oxygens_on_Hf": 0.65}, "Pr": {"effective_coordination_number": 4.22, "oxygen_bond_angstrom": 2.353, "share_of_its_oxygens_on_Si": 0.6, "share_of_its_oxygens_on_Hf": 0.5}}, "Si_O_Si_bridges": 40, "oxygens_on_one_Si": 16, "O_O_bonds": 0}, "structure_from_the_learned_potentials": {"cell_angstrom": [10.5, 10.5, 28.0], "elements": "O O O O O O O O O O Si O O Si O Si O Si Si Si O O Si O Si Si O O O O O O O O O Si Si Si Si O O O O Si Si Si Si O O O O O O Si O Si Si Si O Si Si O O O Si O O O O O O O O O Hf O O Hf O O O O Hf Hf O Hf Hf O O O O O O O Hf Hf Hf O O O Hf O O O O Hf O O O O O Hf Hf O O O O Hf O O O Hf Hf O O Hf Hf O O O Hf O Hf O O Hf Hf O Hf O Hf O O O Li Li Li Li O O O O Li O O Pr Pr Li", "tags": "11111101011001100110110011000111111010000000110010101101010001010100000021221212222211112112111112211221111222121222221121212211222221111121221111111111111111", "positions_angstrom": [[1.724, 5.239, 11.279], [8.078, 2.862, 13.944], [7.02, 8.124, 14.905], [1.29, 0.54, 10.064], [9.702, 4.686, 11.138], [0.728, 2.701, 11.493], [4.453, 9.65, 6.791], [9.549, 0.479, 13.259], [8.537, 1.467, 6.342], [8.491, 7.035, 10.576], [3.226, 5.634, 11.752], [7.376, 3.233, 5.029], [0.946, 4.693, 7.031], [4.206, 2.75, 12.326], [5.847, 0.102, 10.592], [6.876, 3.673, 8.953], [5.668, 2.308, 6.554], [5.277, 9.389, 11.498], [1.749, 2.088, 10.348], [7.638, 4.477, 6.07], [7.538, 4.566, 10.078], [7.018, 2.094, 9.437], [7.037, 1.801, 5.814], [3.736, 7.984, 8.85], [9.905, 9.575, 12.546], [10.417, 10.272, 9.584], [4.227, 7.091, 6.443], [0.634, 2.072, 6.622], [2.06, 8.692, 6.924], [6.371, 9.436, 12.718], [3.942, 4.344, 12.346], [4.081, 5.996, 10.432], [8.895, 8.362, 13.086], [9.525, 9.943, 10.925], [0.567, 4.286, 13.531], [10.15, 5.696, 7.055], [6.146, 9.416, 14.353], [1.544, 3.213, 7.36], [5.978, 0.838, 9.201], [6.539, 0.26, 5.437], [0.088, 8.867, 8.757], [5.784, 6.479, 8.42], [7.687, 3.846, 7.568], [4.573, 2.698, 7.68], [4.494, 4.448, 19.257], [4.86, 7.1, 9.603], [0.469, 8.68, 7.175], [9.09, 5.178, 5.93], [5.682, 8.048, 10.649], [5.279, 3.87, 8.595], [3.23, 6.754, 12.909], [10.352, 9.984, 6.399], [3.191, 2.155, 11.112], [8.421, 7.4, 14.354], [9.738, 0.863, 8.529], [0.56, 4.32, 11.939], [5.798, 6.813, 6.812], [8.865, 5.64, 10.064], [4.536, 1.378, 8.636], [9.944, 0.983, 6.929], [3.575, 8.362, 7.261], [4.586, 9.107, 14.573], [6.461, 5.6, 5.983], [5.741, 2.414, 12.039], [6.073, 9.755, 6.654], [2.745, 7.688, 15.532], [9.519, 5.755, 8.548], [6.605, 8.215, 6.502], [3.15, 3.108, 7.019], [6.627, 10.364, 8.07], [1.504, 2.949, 8.948], [10.481, 7.232, 6.658], [4.599, 1.495, 21.153], [9.943, 1.91, 15.778], [1.097, 8.216, 22.543], [1.094, 9.47, 20.96], [9.535, 7.368, 15.509], [6.345, 5.632, 21.443], [3.769, 9.458, 11.95], [1.099, 6.745, 21.155], [6.345, 4.257, 22.913], [8.093, 9.472, 20.96], [9.846, 5.634, 21.443], [4.598, 2.965, 22.545], [4.175, 1.084, 16.684], [2.534, 1.916, 17.965], [9.834, 1.523, 17.662], [1.446, 0.168, 17.236], [8.096, 6.748, 21.153], [8.16, 5.058, 16.877], [2.848, 0.333, 19.352], [1.099, 4.219, 20.963], [7.728, 7.678, 18.019], [6.493, 0.082, 19.156], [4.332, 3.169, 15.667], [2.61, 6.393, 17.155], [3.356, 9.583, 16.324], [2.848, 1.817, 22.97], [2.846, 4.258, 22.921], [5.514, 4.485, 14.576], [7.961, 4.328, 18.771], [9.842, 1.819, 22.97], [2.848, 7.069, 22.971], [9.505, 5.498, 19.191], [8.057, 5.861, 14.05], [9.5, 6.681, 17.454], [2.307, 10.262, 14.693], [6.346, 9.509, 22.918], [8.097, 1.5, 21.144], [4.596, 6.747, 21.151], [8.259, 0.032, 17.192], [9.844, 0.382, 21.444], [6.249, 0.723, 17.084], [6.345, 7.066, 22.97], [9.846, 7.068, 22.969], [4.602, 9.472, 20.958], [4.593, 4.22, 20.962], [2.846, 0.383, 21.443], [3.298, 5.543, 19.131], [9.928, 0.139, 19.306], [1.095, 1.495, 21.16], [8.235, 9.395, 18.833], [4.598, 8.216, 22.543], [10.21, 8.254, 18.483], [2.847, 9.51, 22.912], [8.096, 2.966, 22.539], [7.348, 4.238, 15.095], [8.268, 2.498, 18.365], [8.096, 4.224, 20.957], [6.351, 1.816, 22.968], [8.095, 8.217, 22.544], [9.845, 4.26, 22.914], [6.349, 0.38, 21.442], [0.793, 5.852, 16.86], [4.172, 3.108, 18.472], [1.269, 9.482, 18.863], [2.703, 8.689, 13.486], [6.046, 5.021, 19.192], [1.096, 2.968, 22.547], [0.789, 2.577, 18.451], [2.847, 5.63, 21.448], [9.841, 9.51, 22.915], [2.722, 8.331, 18.038], [5.242, 9.361, 17.147], [4.709, 9.576, 19.092], [6.412, 7.932, 16.778], [4.209, 5.92, 14.501], [7.687, 8.207, 11.487], [2.357, 2.798, 16.14], [6.257, 2.717, 16.375], [6.657, 0.255, 15.068], [3.726, 2.33, 13.841], [8.517, 1.07, 14.831], [0.902, 9.011, 12.668], [3.784, 5.1, 16.289], [1.154, 1.866, 14.334], [7.956, 2.196, 11.93], [0.31, 5.539, 14.933]]}, "structure_after_r2SCAN": {"cell_angstrom": [10.5, 10.5, 28.0], "elements": "O O O O O O O O O O Si O O Si O Si O Si Si Si O O Si O Si Si O O O O O O O O O Si Si Si Si O O O O Si Si Si Si O O O O O O Si O Si Si Si O Si Si O O O Si O O O O O O O O O Hf O O Hf O O O O Hf Hf O Hf Hf O O O O O O O Hf Hf Hf O O O Hf O O O O Hf O O O O O Hf Hf O O O O Hf O O O Hf Hf O O Hf Hf O O O Hf O Hf O O Hf Hf O Hf O Hf O O O Li Li Li Li O O O O Li O O Pr Pr Li", "tags": "11111101011001100110110011000111111010000000110010101101010001010100000021221212222211112112111112211221111222121222221121212211222221111121221111111111111111", "positions_angstrom": [[1.657, 5.33, 11.182], [8.043, 3.016, 13.864], [6.95, 8.246, 14.89], [1.268, 0.546, 10.08], [9.661, 4.656, 11.103], [0.757, 2.746, 11.494], [4.453, 9.65, 6.791], [9.505, 0.6, 13.169], [8.537, 1.467, 6.342], [8.503, 7.055, 10.559], [3.161, 5.686, 11.693], [7.376, 3.233, 5.029], [0.946, 4.693, 7.031], [4.193, 2.799, 12.253], [5.848, 0.103, 10.581], [6.876, 3.673, 8.953], [5.668, 2.308, 6.554], [5.228, 9.401, 11.462], [1.745, 2.091, 10.339], [7.638, 4.477, 6.07], [7.517, 4.587, 10.067], [7.03, 2.092, 9.418], [7.037, 1.801, 5.814], [3.736, 7.984, 8.85], [9.821, 9.669, 12.481], [10.406, 10.277, 9.573], [4.227, 7.091, 6.443], [0.634, 2.072, 6.622], [2.06, 8.692, 6.924], [6.309, 9.445, 12.68], [3.806, 4.37, 12.304], [4.065, 5.975, 10.39], [8.784, 8.497, 13.016], [9.45, 10.014, 10.869], [0.574, 4.384, 13.472], [10.15, 5.696, 7.055], [6.074, 9.52, 14.301], [1.544, 3.213, 7.36], [5.978, 0.838, 9.201], [6.539, 0.26, 5.437], [0.088, 8.867, 8.757], [5.784, 6.479, 8.42], [7.687, 3.846, 7.568], [4.573, 2.698, 7.68], [4.438, 4.694, 19.105], [4.852, 7.093, 9.595], [0.469, 8.68, 7.175], [9.09, 5.178, 5.93], [5.657, 8.041, 10.648], [5.279, 3.87, 8.595], [3.178, 6.833, 12.824], [10.352, 9.984, 6.399], [3.195, 2.148, 11.062], [8.34, 7.54, 14.286], [9.738, 0.863, 8.529], [0.547, 4.378, 11.884], [5.798, 6.813, 6.812], [8.847, 5.652, 10.053], [4.536, 1.378, 8.636], [9.944, 0.983, 6.929], [3.575, 8.362, 7.261], [4.506, 9.235, 14.493], [6.461, 5.6, 5.983], [5.722, 2.51, 11.92], [6.073, 9.755, 6.654], [2.629, 7.875, 15.388], [9.519, 5.755, 8.548], [6.605, 8.215, 6.502], [3.15, 3.108, 7.019], [6.627, 10.364, 8.07], [1.504, 2.949, 8.948], [10.481, 7.232, 6.658], [4.54, 1.75, 20.996], [9.908, 2.12, 15.656], [1.038, 8.471, 22.386], [1.036, 9.725, 20.803], [9.5, 7.533, 15.388], [6.287, 5.886, 21.286], [3.707, 9.502, 11.852], [1.04, 6.999, 20.998], [6.286, 4.512, 22.756], [8.034, 9.727, 20.803], [9.788, 5.888, 21.286], [4.54, 3.219, 22.388], [4.114, 1.282, 16.544], [2.475, 2.146, 17.817], [9.781, 1.769, 17.534], [1.399, 0.393, 17.083], [8.038, 7.002, 20.996], [8.104, 5.284, 16.746], [2.786, 0.568, 19.2], [1.041, 4.473, 20.806], [7.679, 7.901, 17.902], [6.437, 0.319, 19.001], [4.291, 3.349, 15.532], [2.555, 6.6, 17.012], [3.283, 9.793, 16.193], [2.79, 2.072, 22.814], [2.788, 4.512, 22.764], [5.47, 4.627, 14.428], [7.9, 4.574, 18.634], [9.783, 2.073, 22.813], [2.79, 7.323, 22.814], [9.451, 5.738, 19.059], [7.977, 6.019, 13.933], [9.458, 6.899, 17.336], [2.243, 10.414, 14.533], [6.287, 9.763, 22.761], [8.038, 1.755, 20.988], [4.538, 7.001, 20.994], [8.208, 0.268, 17.047], [9.786, 0.637, 21.287], [6.18, 0.909, 16.95], [6.287, 7.32, 22.813], [9.788, 7.323, 22.812], [4.544, 9.726, 20.801], [4.535, 4.474, 20.805], [2.788, 0.637, 21.286], [3.242, 5.787, 18.989], [9.881, 0.381, 19.155], [1.037, 1.75, 21.003], [8.198, 9.626, 18.68], [4.54, 8.471, 22.386], [10.144, 8.504, 18.324], [2.788, 9.764, 22.755], [8.038, 3.221, 22.382], [7.296, 4.393, 14.986], [8.234, 2.757, 18.241], [8.038, 4.479, 20.8], [6.292, 2.07, 22.811], [8.037, 8.471, 22.387], [9.786, 4.514, 22.757], [6.29, 0.634, 21.285], [0.746, 6.042, 16.76], [4.105, 3.348, 18.331], [1.21, 9.712, 18.71], [2.614, 8.783, 13.397], [5.979, 5.275, 19.024], [1.038, 3.222, 22.39], [0.746, 2.814, 18.311], [2.789, 5.884, 21.291], [9.783, 9.764, 22.758], [2.644, 8.544, 17.891], [5.167, 9.547, 17.03], [4.648, 9.798, 18.946], [6.29, 8.06, 16.741], [4.203, 6.077, 14.384], [7.575, 8.138, 11.479], [2.312, 3.014, 15.99], [6.208, 2.903, 16.264], [6.584, 0.394, 14.947], [3.733, 2.372, 13.766], [8.495, 1.219, 14.766], [0.804, 9.069, 12.594], [3.754, 5.318, 16.164], [1.138, 2.014, 14.219], [7.958, 2.244, 11.865], [0.279, 5.652, 14.86]]}, "notes_on_the_results": {"known_limit": "Where our DFT code holds a lanthanide's 4f shell in the core, it uses pslibrary's PAW files with an added f projector. That projector was set by agreement with VASP, so a repeat in VASP isn't wholly independent. "}, "run_times": ["melt and quench of 2 cells with the learned potential PET-MAD, 64 runs (158 atoms): 2,025 to 6,160 s each on 4 vCPUs (AMD EPYC, Intel Xeon).", "r²SCAN relaxation in our DFT code, 128 runs (158 atoms): 114 to 981 s each on 16 vCPUs (AMD EPYC, Intel Xeon).", "HSE06 single point in our DFT code, 4 runs (158 atoms): 711 to 928 s each on 16 vCPUs (Intel Xeon)."]}